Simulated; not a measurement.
{"formula": "HfPd3", "space_group": "Pm-3m", "property": "plasma frequency and Fermi velocity", "method": {"name": "r²SCAN", "program": "The DFT code and BoltzTraP2 26.3.1", "known_error": "In our tests on 28 metals, its plasma frequencies missed the measured ones by 13% in the median and were mostly too high, most of all in the magnets Fe and FeSn, at 1.7 and 2.6 times the measured."}, "notes": ["BoltzTraP2 interpolated the bands from 140 irreducible k-points. The sums over the Fermi surface are at 300 K, without spin–orbit coupling. The plasma frequency is Drude's, unscreened. All electrons are taken to have one mean free path λ, which isn't calculated. Correlations that make electrons heavier are left out."], "structure": {"cell": {"a": 3.981}, "sites": [["Hf", "1a", 0, 0, 0], ["Pd", "3c", 0, 0.5, 0.5]], "relaxed_in": "r²SCAN", "starting_structure": "a calculated one from the Materials Project"}, "values": {"plasma_frequency_eV": 2.59, "rms_fermi_velocity_1e5_m_per_s": 5.68, "resistivity_times_mean_free_path_1e-16_ohm_m2": 51.0}, "ground_state": {"method": "r²SCAN", "program": "dft", "energy_above_hull_meV_per_atom": 16, "magnetic_order": "none"}, "notes_on_the_results": {"notes": ["On their own k-mesh, these sums have 0.13 states per eV and atom at the Fermi level.", "The remaining notes are on the crystal's structure and ground state.", "The crystal lies 16 meV per atom above another structure of this formula, a measured one (COD 1523506) in space group P6_3/mmc."]}, "run_times": {"this_property": ["r²SCAN single point with band energies, 3 runs (4 atoms, 686 k-points): from 11 s (bands at 140 k-points) to 14 s (bands at 320 k-points) on 4 vCPUs (Intel Xeon), summing to 38 s.", "BoltzTraP2, band interpolation and Boltzmann transport, 2 runs (4 atoms, 4 bands): 9 s (55 irreducible k-points) and 10 s (140 irreducible k-points) on 4 vCPUs (Intel Xeon).", "Together these used 3.8 vCPU-minutes."]}}